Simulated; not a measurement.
{"formula": "CaPo", "space_group": "Fm-3m", "property": "Seebeck coefficient against doping and temperature", "of": {"carriers": "holes"}, "method": {"name": "Boltzmann equation at a constant relaxation time, on r²SCAN's bands with spin–orbit coupling and without rVV10", "program": "The DFT code and BoltzTraP2 26.3.1", "known_error": "In our tests on 18 doped crystals with gaps under 1 eV in r²SCAN, it missed 76 measured coefficients by 24 μV/K in the median, and nine in ten by under 100."}, "notes": ["BoltzTraP2 interpolated the bands from 104 k-points that symmetry leaves distinct, and misses further points near the edges by about 1 meV.", "Each mass is that of one parabolic band with as many holes and the same conductivity or Seebeck coefficient. Those are of the holes alone, and count the undoped crystal's own among them.", "While one sign of carrier conducts, the coefficient depends on how the relaxation time changes with energy, and not on its length. The second set of values has scattering in proportion to the density of states, which in doped crystals missed measurements by more, nearly always falling short, and sometimes had the wrong sign.", "The highest power factor is sought among the dopings of 10¹⁷ to 10²¹ per cm³ that give the coefficient the carriers' own sign, and leave the Fermi level within 0.5 eV of the gap.", "Doping only moves the Fermi level in the static crystal's bands, which is crude at 10²¹ per cm³. Phonon drag and polarons are left out, and whether the crystal can be so doped or so heated isn't calculated.", "The remaining notes are on the crystal's structure and ground state.", "Nearly all the compounds of Po from which the hull is built are copies of like elements' compounds, so a missing competing phase is likelier than usual.", "Without spin–orbit coupling, the gap in r²SCAN+rVV10 of a compound of Pb, Bi or Po can be far wider than the real one, as it is in PbTe and Bi₂Te₃.", "With spin–orbit coupling a gap in r²SCAN+rVV10 is usually too narrow, so it needn't be nearer the real one than the gap without."], "caution": "Some of these results are doubtful; see the notes after them.", "values": {"net_doping_per_cm3": [1e+18, 1e+19, 1e+20, 1e+21], "seebeck_coefficient_microvolt_per_K": {"300 K": [400, 210, 69, null], "600 K": [493, 298, 126, null], "900 K": [513, 353, 171, null]}, "seebeck_coefficient_with_scattering_by_density_of_states_microvolt_per_K": {"300 K": [346, 162, 38, null], "600 K": [437, 243, 79, null], "900 K": [475, 293, 115, null]}, "conductivity_over_relaxation_time_1e18_per_ohm_m_s": {"300 K": [0.081, 0.79, 7.2, null], "600 K": [0.075, 0.74, 6.8, null], "900 K": [0.073, 0.69, 6.5, null]}, "undoped_seebeck_coefficient_microvolt_per_K": {"600 K": -32, "900 K": -46}, "undoped_seebeck_coefficient_with_scattering_by_density_of_states_microvolt_per_K": {"600 K": 396, "900 K": 254}, "undoped_conductivity_over_relaxation_time_1e18_per_ohm_m_s": {"600 K": 0.00053, "900 K": 0.022}, "undoped_carriers_of_each_sign_per_cm3": {"600 K": 3600000000000000.0, "900 K": 1.6e+17}, "fermi_level_below_the_valence_band_top_eV": {"300 K": [-0.05, 0.01, 0.15, null], "600 K": [-0.17, -0.04, 0.13, null], "900 K": [-0.3, -0.12, 0.1, null]}, "conductivity_mass_in_electron_masses": {"300 K": [0.35, 0.35, 0.39, null], "600 K": [0.38, 0.38, 0.41, null], "900 K": [0.41, 0.41, 0.44, null]}, "seebeck_mass_in_electron_masses": {"300 K": [0.48, 0.48, 0.51, null], "600 K": [0.5, 0.5, 0.52, null], "900 K": [0.52, 0.52, 0.53, null]}, "highest_power_factor_over_relaxation_time_1e10_W_per_m_K2_s": {"300 K": 4.0, "600 K": 11, "900 K": 19}, "doping_at_that_power_factor_per_cm3": {"300 K": 3e+19, "600 K": 9e+19, "900 K": 2e+20}, "seebeck_coefficient_at_that_power_factor_microvolt_per_K": {"300 K": 136, "600 K": 136, "900 K": 138}, "gap_of_these_bands_eV": 0.97}, "structure": {"cell": {"a": 6.502}, "sites": [["Ca", "4a", 0, 0, 0], ["Po", "4b", 0.5, 0.5, 0.5]], "relaxed_in": "r²SCAN+rVV10", "starting_structure": "a calculated one from the Materials Cloud three-dimensional crystals database, as copied in the data set Massive Atomic Diversity"}, "ground_state": {"method": "r²SCAN+rVV10", "program": "dft", "energy_above_hull_meV_per_atom": 0, "magnetic_order": "none"}, "notes_on_the_results": {"notes": ["The undoped crystal's own electrons and holes change the coefficient by 10 μV/K or more up to 10¹⁸ per cm³ at 900 K, and the second set's often at heavier doping and lower temperature too. Those values hang on the gap, and on giving electrons and holes the same relaxation time. r²SCAN usually makes a gap too narrow. HSE06 gives these bands a gap of 1.21 eV.", "The bands have a gap of 0.97 eV, against a gap of 1.76 eV without spin–orbit coupling.", "Within 0.3 eV of their top, the valence bands have maxima at Γ (one valley, shared by 2 bands).", "The undoped values hang on the gap, and the coefficient above all on the assumption that electrons and holes have the same relaxation time. At 600 and 900 K the two sets disagree even in its sign, so the bands alone don't settle it. At 600 K they hold only for a perfect crystal, since a real one's defects can outnumber so few carriers. At 300 K the gap is too wide for the sums to give them.", "A null Seebeck coefficient at one doping is where the Fermi level would lie over 0.5 eV beyond the gap, which wasn't calculated."]}, "run_times": {"this_property": ["r²SCAN single point, 2 runs (2 atoms): 1 s (5×5×5 k-mesh) and 2 s (8×8×8 k-mesh) on 4 vCPUs (Intel Xeon 6975P-C).", "r²SCAN single point with band energies, 3 runs (2 atoms, 5×5×5 k-mesh): from 2 s (bands at 6 k-points) to 3 s (bands at 13 k-points) on 4 vCPUs (Intel Xeon), summing to 8 s.", "r²SCAN+SOC single point with band energies, 4 runs (2 atoms, 5×5×5 k-mesh): from 10 s (bands at 7 k-points) to 21 s (bands at 68 k-points) on 4 vCPUs (Intel Xeon), summing to 67 s.", "BoltzTraP2, band interpolation and Boltzmann transport (2 atoms, 3 bands, 104 irreducible k-points): 10 s on 4 vCPUs (Intel Xeon).", "BoltzTraP2, band interpolation and search for valleys (2 atoms, 3 bands, 104 irreducible k-points): 12 s on 4 vCPUs (Intel Xeon).", "Together these used 6.7 vCPU-minutes."]}}